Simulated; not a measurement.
{"formula": "NdCu6O8Cl", "space_group": "Fm-3m", "property": "band gap", "method": {"name": "HSE06, without phonons or spin–orbit coupling", "program": "our DFT code", "known_error": "In our tests HSE06 and r²SCAN disagreed on which magnets are half-metals, as on Co₂MnSi and Co₂FeSi, and we have no test of one spin's gap against measurement."}, "notes": ["HSE06 exaggerates a metal's splitting of the spins, and can make a half-metal of one that really has no such gap, or no moments.", "The calculation keeps the crystal's symmetry, so it could miss a gap that needs orbitals or charges to order, or atoms to pair.", "The remaining notes are on the crystal's structure and ground state.", "Nd is calculated as trivalent, with its 4f electrons held in the core, so their moment and levels are left out. Its PAW file is pslibrary's, regenerated with an added f projector that was set by agreement with VASP.", "Without a U, r²SCAN can turn an insulating oxide or halide with moments into a metal.", "r²SCAN can give a metal moments that are too large, or that the real one lacks, and can choose the wrong order."], "caution": "The crystal's structure or ground state is in some doubt; see the notes after the results.", "structure": {"cell": {"a": 9.276}, "sites": [["Nd", "4a", 0, 0, 0], ["Cu", "24d", 0, 0.25, 0.25], ["Cl", "4b", 0.5, 0.5, 0.5], ["O", "32f", 0.1474, 0.1474, 0.1474]], "relaxed_in": "r²SCAN", "starting_structure": "a calculated one, made by putting other elements into a structure from the Materials Project or the Crystallography Open Database and relaxing it with the learned potential PET-OMat"}, "values": {"band_gap_eV": 0.0, "gap_of_one_spin_eV": 2.38, "sizes_of_the_largest_moments_within_atomic_spheres_μB": {"Cu": 0.71}}, "ground_state": {"method": "r²SCAN", "program": "our DFT code", "energy_above_hull_meV_per_atom": 27, "band_gap_eV": 0.0, "magnetic_order_without_4f_moments": "ferrimagnetic"}, "notes_on_the_results": {"notes": ["The valence and conduction bands overlap, by at least 0.68 eV.", "It is a half-metal in HSE06: the minority spin has a gap of 2.38 eV, with the Fermi level about 0.7 eV above the gap's lower edge.", "In r²SCAN it is a half-metal too.", "The remaining notes are on the crystal's structure and ground state.", "In its magnetic order, a distortion strains the crystal by up to 0.4% and shifts atoms by up to 0.03 Å, which is averaged out in the structure that is given."]}, "run_times": {"this_property": ["Our DFT code, HSE06 single point with band energies, 2 runs (16 atoms, 4×4×4 k-mesh, bands at 6 k-points, spin-polarised): 9.4 to 9.5 min each on 16 vCPUs (Intel Xeon).", "Our DFT code, PBEsol+U single point, 2 runs (16 atoms, 16 k-points, spin-polarised): 24 to 32 s each on 4 vCPUs (Intel Xeon).", "Our DFT code, PBEsol+U search for the lowest filling of the orbitals (16 atoms, 16 k-points, spin-polarised, light settings): 23 s on 4 vCPUs (Intel Xeon).", "Together these used 5.1 vCPU-hours."]}}